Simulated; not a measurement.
{"formula": "Ti3Pd4Cu2", "space_group": "C2/c", "property": "plasma frequency and Fermi velocity", "method": {"name": "r²SCAN", "program": "The DFT code and BoltzTraP2 26.3.1", "known_error": "In our tests on 28 metals, its plasma frequencies missed the measured ones by 13% in the median and were mostly too high, most of all in the magnets Fe and FeSn, at 1.7 and 2.6 times the measured."}, "notes": ["BoltzTraP2 interpolated the bands from 632 irreducible k-points. The sums over the Fermi surface are at 300 K, without spin–orbit coupling. The plasma frequency is Drude's, unscreened. All electrons are taken to have one mean free path λ, which isn't calculated. Correlations that make electrons heavier are left out."], "values": {"plasma_frequency_eV": 2.05, "rms_fermi_velocity_1e5_m_per_s": 2.07, "resistivity_times_mean_free_path_1e-16_ohm_m2": 28.1, "lowest_plasma_frequency_eV": 1.5, "highest_plasma_frequency_eV": 2.31, "resistivity_times_mean_free_path_along_best_axis_1e-16_ohm_m2": 22.0, "resistivity_times_mean_free_path_along_worst_axis_1e-16_ohm_m2": 46.8}, "structure": {"cell": {"a": 12.508, "b": 9.121, "c": 4.642, "beta": 99.62}, "sites": [["Ti", "4e", 0, 0.1267, 0.25], ["Ti", "8f", 0.1705, 0.376, 0.0792], ["Pd", "8f", 0.0603, 0.373, 0.5313], ["Pd", "8f", 0.2113, 0.1209, 0.3636], ["Cu", "8f", 0.1031, 0.1265, 0.8087]], "relaxed_in": "r²SCAN", "starting_structure": "a calculated one from the Alexandria database"}, "ground_state": {"method": "r²SCAN", "program": "dft", "energy_above_hull_meV_per_atom": 54, "magnetic_order": "none"}, "notes_on_the_results": {"notes": ["The plasma frequency is 2.31 eV along b, 2.25 at 8° from the normal to the ab plane and 1.50 at 8° from a, with a root mean square of 2.05. On their own k-mesh, these sums have 0.55 states per eV and atom at the Fermi level.", "The resistivity times λ is 22.0 × 10⁻¹⁶ Ω m² along b, 25.0 at 7° from the normal to the ab plane and 46.8 at 7° from a, with a harmonic mean of 28.1."]}, "run_times": {"this_property": ["r²SCAN single point with band energies, 6 runs (18 atoms, 175 k-points): from 37 s to 2.0 min (both of those: bands at 320 k-points) on 16 vCPUs, summing to 6.3 min.", "BoltzTraP2, band interpolation and Boltzmann transport, 3 runs (18 atoms): from 6 s (9 bands, 88 irreducible k-points) to 7 s (10 bands, 632 irreducible k-points) on 4 vCPUs (AMD EPYC), summing to 20 s.", "Together these used 1.7 vCPU-hours."]}}